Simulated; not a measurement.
{"formula": "NaAg4Br6", "space_group": "Amm2", "property": "relaxed structure and formation energy", "method": {"name": "r²SCAN+rVV10", "program": "dft"}, "notes": ["The hull is built from a list of measured and predicted phases of these elements, in the same method. Most of those were relaxed by a learned potential and then loosely by DFT, which in a few left the potential's cell as it was.", "In our tests the cohesive energies of 22 transition metals missed by 0.4 eV per atom on average, and a compound carries its elements' errors in proportion.", "The states at the Fermi level are averaged over about 0.1 eV.", "A label such as Ag1 counts that element's sites, in the structure's order.", "The formation energy is relative to bcc Na, fcc Ag and solid Br₂."], "caution": "Some of these results are doubtful; see the notes after them.", "structure": {"cell": {"a": 5.905, "b": 5.566, "c": 16.734}, "sites": [["Na", "2a", 0, 0, 0], ["Ag", "2a", 0, 0, 0.3277], ["Ag", "2a", 0, 0, 0.6601], ["Ag", "2b", 0.5, 0, 0.5004], ["Ag", "2b", 0.5, 0, 0.8239], ["Br", "2a", 0, 0, 0.1668], ["Br", "2a", 0, 0, 0.4933], ["Br", "2a", 0, 0, 0.8273], ["Br", "2b", 0.5, 0, 0.3349], ["Br", "2b", 0.5, 0, 0.6621], ["Br", "2b", 0.5, 0, 0.9899]], "relaxed_in": "r²SCAN+rVV10", "before_relaxation": {"source": "a calculated one from the Alexandria database", "space_group": "P1", "cell": {"a": 5.504, "b": 7.035, "c": 8.682, "alpha": 87.47, "beta": 72.92, "gamma": 89.74}, "sites": [["Na", "1a", 0, 0, 0], ["Ag", "1a", 0.3374, 0.7675, 0.3319], ["Ag", "1a", 0.3828, 0.5682, 0.8232], ["Ag", "1a", 0.6735, 0.9388, 0.6659], ["Ag", "1a", 0.8492, 0.3855, 0.341], ["Br", "1a", 0.1762, 0.8545, 0.6633], ["Br", "1a", 0.3496, 0.376, 0.3395], ["Br", "1a", 0.4992, 0.865, 0.0004], ["Br", "1a", 0.7291, 0.3378, 0.6537], ["Br", "1a", 0.8326, 0.8581, 0.3438], ["Br", "1a", 0.9659, 0.402, 0.0282]]}}, "values": {"formation_energy_eV_per_atom": -0.642, "energy_above_hull_meV_per_atom": 20, "cohesive_energy_eV_per_atom": 2.71, "band_gap_eV": 0.0, "states_at_fermi_level_per_eV_per_atom": 0.43, "unenhanced_sommerfeld_coefficient_mJ_per_K2_per_mol_of_atoms": 1.01, "density_g_per_cm3": 5.64, "volume_Å3_per_atom": 25.0, "magnetic_order": "none", "dimensions_of_bonding": 3, "is_polar": true, "nearest_neighbours_Å": {"Ag–Br": 2.69, "Na–Br": 2.79}, "neighbours": {"Na": "6 Br (3 at 2.79, 1 at 2.89 and 2 at 2.96 Å) [NaBr₆ octahedron, angles 87 to 93°]", "Ag1, Ag2, Ag3 and Ag4": "6 Br at 2.69 to 2.95 Å [AgBr₆ octahedron, angles 86 to 94°]", "Br1": "3 Ag (1 at 2.69 and 2 at 2.78 Å) and 1 Na at 2.79 Å", "Br2": "4 Ag (1 at 2.77, 1 at 2.79 and 2 at 2.95 Å) and 2 Na at 2.79 Å", "Br3": "5 Ag (2 at 2.78, 1 at 2.80 and 2 at 2.95 Å) and 1 Na at 2.89 Å", "Br4": "5 Ag (1 at 2.77, 2 at 2.79 and 2 at 2.95 Å)", "Br5": "4 Ag (1 at 2.70, 1 at 2.71 and 2 at 2.95 Å)", "Br6": "3 Ag (1 at 2.78 and 2 at 2.79 Å) and 2 Na at 2.96 Å"}, "shortest_distances_of_other_pairs_Å": {"Na–Ag": 3.86, "Ag–Ag": 3.95}, "lowest_mixture_of_other_formulas": [{"formula": "Ag5Br6", "space_group": "C2/m", "share_of_atoms": 0.5, "formation_energy_eV_per_atom": -0.418, "structure_is_from": "Alexandria"}, {"formula": "Ag3Br4", "space_group": "C2/m", "share_of_atoms": 0.318, "formation_energy_eV_per_atom": -0.397, "structure_is_by_analogy": true}, {"formula": "NaBr", "space_group": "Fm-3m", "share_of_atoms": 0.182, "formation_energy_eV_per_atom": -1.8, "structure_is_from": "the Materials Project"}], "energy_above_that_mixture_meV_per_atom": 20}, "notes_on_the_results": {"notes": ["DFT reaches this structure both by itself and after a learned potential has taken the relaxation's first steps. No distortion of lower symmetry was looked for, except any that an order of spins or orbitals brings, so the crystal may be unstable against one.", "The crystal's relaxation began in space group P1 with 11 atoms in the primitive cell, and ended within 0.03 Å of the higher symmetry of space group Amm2.", "Through its 6 Br, Na shares edges with 10 Ag, and corners with 4 Na (Na–Br–Na 173 to 175°) and 2 Ag. Through its 6 Br, each Ag shares edges with 2 to 4 Na and 6 to 8 Ag, and corners with 0 to 1 Na and 5 Ag (Ag–Br–Ag 172 to 180°).", "No other structure of this formula was found to lie lower.", "No lower state came from starting with parallel or opposed spins. The first, coarse run had moments, which died in the relaxation.", "Its Fermi level lies about 0.2 eV below a gap of about 1.9 eV, with 1 hole between them for every 11 atoms.", "By the formula's charges, there are holes on its Ag or its anions, which r²SCAN+rVV10 may spread too far. So the real crystal may have moments or a gap, as most other salts with such holes do in our calculations."], "on_the_method": {"known_error": "On compounds with a large volume per atom in our tests, it missed measured formation enthalpies by 0.06 eV per atom and volumes by 1.7% on average. Its competing phases and elements may have used any of our builds. Put on one zero, their energies agreed within 0.13 meV per atom in nine of ten, but about one magnetic run in fifty ended in another state."}}, "run_times": {"relaxation_and_ground_state": ["The learned potential PET-MAD, first guess at the structure, which DFT may not use (11 atoms): 20 s on 4 vCPUs (AMD EPYC).", "r²SCAN+rVV10 single point, 23 runs: from 9 s (11 atoms, 72 k-points, light settings) to 32 s (22 atoms, 45 k-points, spin-polarised, light settings) on 16 vCPUs, summing to 5.8 min.", "r²SCAN+rVV10 relaxation, 5 runs (11 atoms): from 14 s (60 k-points, 3 steps) to 3.1 min (160 k-points, spin-polarised, 10 steps) on 16 vCPUs (Intel Xeon), summing to 7.2 min.", "r²SCAN+rVV10 single point with band energies (11 atoms, 196 k-points, bands at 412 k-points): 33 s on 16 vCPUs (AMD EPYC).", "Together these used 3.7 vCPU-hours."]}}